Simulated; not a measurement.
{"material": "amorphous Hf₀.₇Ga₀.₃O₁.₈₅ on GaN", "family": "amorphous insulators on GaN and silicon carbide", "design": {"channel": "GaN", "host": "Hf", "guest": "Ga", "share": 0.3, "nitrogen": 0}, "what": "one cell of amorphous Hf₀.₇Ga₀.₃O₁.₈₅", "formula": "Ga12Hf28O74", "method": "Quenched from the melt with the learned potential PET-MAD, which also gave the vibrations, and relaxed with its cell in r²SCAN (our DFT code). The gap with vibrations is from one snapshot, so its difference from the gap at rest is noisy. A gap is at Γ. It passes over one filled level for every 20 anions, and up to as many empty ones that are spread over fewer than ten atoms. The optical permittivity is from r²SCAN in VASP.", "check_against_measurements": {"summary": "Barriers for holes were compared with 18 photoemission values from three groups, mostly of simple oxides on GaN. A change of insulator within one group's values was 0.63 eV off, against 1.03 eV for predicting no change, but among the metal oxides alone it was hardly better than predicting no change. Barriers for electrons failed the same check (1.6 eV off, no better than no change), and oxynitrides, the interface's own dipole and the other properties are unchecked.", "properties": {"barrier for holes": {"bar": "missed, with an error in a change of 0.63 eV, where 0.5 was allowed and predicting no change gives 1.03", "least_change_taken_as_resolved": "0.65 eV"}}, "failed": {"barrier for electrons": "an error in a change of 1.63 eV, against a bar of 0.50 and 1.60 for predicting no change"}}, "known_limit": "Against 12 measured cases on GaN and SiC, ten of this method's conduction edges were within about 0.8 eV, as often high as low. MgO's was about 3 eV too low, and that of an oxide of Al and Ti 1.5 eV too high. So a change in the barrier for electrons between insulators was no better than predicting none.", "caveats": ["By our own rule, a cell is partly crystallised if its cations' strongest Bragg peak is over half a perfect crystal's. Glassy ones have 0.15 to 0.4 of it, and some lie between.", "The hybrid's gaps of these glasses can miss those of real films by about 2 eV either way. Silica's is 9.9 eV against a measured 8.9 (Afanas'ev and Stesmans, 2000), and MgO's barriers on GaN are 2.3 eV for holes and 0.1 for electrons, against a measured 1.2 and 2.8 (Supardan and colleagues, 2019)."], "quench_ps": 14.7, "partly_crystallised": false, "density_g_cm3": 7.878, "optical_permittivity_zz": 3.953, "gap_ev": {"r2scan": 4.337, "hse06": 5.438, "dielectric_dependent_pbe0": 6.215, "dielectric_dependent_pbe0_with_vibrations": 5.965}, "cations": {"Ga": {"anions_around": 4.5, "median_bond_angstrom": 1.881}, "Hf": {"anions_around": 6.321, "median_bond_angstrom": 2.109}}, "largest_force_left_ev_angstrom": 0.024, "structure_from_learned_potential": {"lattice_angstrom": [[11.393, 0.0, 0.0], [0.0, 11.393, 0.0], [0.0, 0.0, 11.393]], "sites_fractional": [["O", 0.2177, 0.6281, 0.7235], ["O", 0.1798, 0.5599, 0.4175], ["O", 0.9836, 0.557, 0.2394], ["O", 0.6157, 0.1465, 0.4146], ["Hf", 0.4456, 0.1019, 0.4601], ["Hf", 0.112, 0.1428, 0.4728], ["Ga", 0.9982, 0.1588, 0.2143], ["Hf", 0.8634, 0.3565, 0.5605], ["O", 0.2349, 0.8002, 0.5062], ["O", 0.1308, 0.1196, 0.6496], ["O", 0.4187, 0.1007, 0.8977], ["Hf", 0.8652, 0.425, 0.2845], ["O", 0.2114, 0.2405, 0.3488], ["O", 0.0555, 0.8095, 0.2262], ["O", 0.0483, 0.8828, 0.9796], ["Hf", 0.6238, 0.8875, 0.0356], ["Ga", 0.9424, 0.7096, 0.2891], ["O", 0.4033, 0.0806, 0.2751], ["O", 0.5929, 0.679, 0.3458], ["Ga", 0.7036, 0.8137, 0.3369], ["O", 0.8348, 0.332, 0.1358], ["Hf", 0.7792, 0.6441, 0.9409], ["O", 0.5069, 0.9973, 0.6082], ["Hf", 0.5057, 0.1617, 0.0542], ["O", 0.1932, 0.9983, 0.8316], ["O", 0.3238, 0.8552, 0.707], ["Hf", 0.2537, 0.1455, 0.206], ["O", 0.7636, 0.7357, 0.4878], ["O", 0.4723, 0.9162, 0.4043], ["O", 0.0013, 0.3067, 0.2837], ["O", 0.618, 0.2327, 0.1823], ["O", 0.1257, 0.2142, 0.0961], ["O", 0.6499, 0.0976, 0.7829], ["Hf", 0.1308, 0.2857, 0.714], ["O", 0.1465, 0.4317, 0.8071], ["O", 0.369, 0.2555, 0.124], ["O", 0.4613, 0.2185, 0.6028], ["O", 0.2893, 0.4258, 0.9779], ["O", 0.2211, 0.0142, 0.0672], ["Hf", 0.6768, 0.4491, 0.7481], ["Hf", 0.2605, 0.6213, 0.5507], ["Hf", 0.7867, 0.1078, 0.4349], ["O", 0.4882, 0.4912, 0.1724], ["Hf", 0.1366, 0.876, 0.3747], ["O", 0.4279, 0.6623, 0.5238], ["O", 0.3129, 0.2837, 0.7715], ["O", 0.8191, 0.2403, 0.9322], ["O", 0.7703, 0.5448, 0.0828], ["Hf", 0.6197, 0.6299, 0.5146], ["O", 0.4038, 0.6253, 0.8465], ["Hf", 0.171, 0.9486, 0.66], ["Hf", 0.0729, 0.0672, 0.9615], ["Hf", 0.929, 0.8479, 0.8477], ["O", 0.4551, 0.966, 0.0722], ["O", 0.0939, 0.2197, 0.8769], ["O", 0.6621, 0.0589, 0.0299], ["O", 0.7486, 0.5112, 0.602], ["Hf", 0.4237, 0.8425, 0.5534], ["Ga", 0.3265, 0.9773, 0.9362], ["O", 0.5549, 0.2741, 0.9357], ["Hf", 0.4833, 0.2181, 0.7818], ["Hf", 0.8848, 0.859, 0.5522], ["O", 0.7272, 0.2933, 0.6769], ["Ga", 0.8673, 0.3926, 0.9892], ["O", 0.2101, 0.4432, 0.2079], ["O", 0.7974, 0.9339, 0.4012], ["O", 0.5779, 0.7802, 0.6205], ["Hf", 0.1743, 0.8221, 0.0927], ["O", 0.9953, 0.7655, 0.4329], ["O", 0.1294, 0.3187, 0.5353], ["O", 0.3019, 0.8173, 0.9534], ["Hf", 0.6449, 0.936, 0.7054], ["Ga", 0.2868, 0.7377, 0.8162], ["O", 0.6946, 0.4691, 0.289], ["O", 0.5605, 0.8648, 0.8583], ["Ga", 0.3527, 0.4213, 0.1276], ["O", 0.1727, 0.6555, 0.0628], ["O", 0.7989, 0.8372, 0.714], ["O", 0.4339, 0.2856, 0.396], ["O", 0.8054, 0.4708, 0.8659], ["Hf", 0.6273, 0.5962, 0.187], ["Ga", 0.4389, 0.3692, 0.5441], ["Hf", 0.7782, 0.1676, 0.101], ["Ga", 0.5351, 0.7047, 0.8734], ["Ga", 0.1463, 0.3417, 0.9696], ["Hf", 0.126, 0.4023, 0.3744], ["O", 0.9361, 0.1895, 0.4911], ["O", 0.5601, 0.4552, 0.4813], ["O", 0.7932, 0.7226, 0.2354], ["O", 0.9344, 0.679, 0.8847], ["Ga", 0.4371, 0.9211, 0.2416], ["O", 0.5042, 0.4085, 0.7497], ["O", 0.2716, 0.0312, 0.4971], ["Hf", 0.8201, 0.1622, 0.7732], ["O", 0.279, 0.8588, 0.2452], ["O", 0.0449, 0.969, 0.5026], ["O", 0.0276, 0.8493, 0.6927], ["O", 0.7674, 0.3089, 0.4137], ["O", 0.9383, 0.0874, 0.0786], ["Ga", 0.1001, 0.5342, 0.1252], ["O", 0.9528, 0.4536, 0.4442], ["O", 0.655, 0.6215, 0.8099], ["O", 0.9292, 0.0364, 0.8401], ["O", 0.79, 0.03, 0.6073], ["Hf", 0.3197, 0.4664, 0.7946], ["O", 0.595, 0.6994, 0.0313], ["O", 0.023, 0.4351, 0.0206], ["Hf", 0.598, 0.3202, 0.3409], ["O", 0.6033, 0.875, 0.2145], ["O", 0.3215, 0.459, 0.6069], ["O", 0.1045, 0.0544, 0.2963], ["O", 0.8388, 0.1271, 0.2655], ["O", 0.7793, 0.8312, 0.9627], ["O", 0.9458, 0.2869, 0.7034]]}, "structure_after_r2scan": {"lattice_angstrom": [[11.274, 0.027, 0.022], [0.027, 11.512, -0.071], [0.022, -0.071, 11.399]], "sites_fractional": [["O", 0.2137, 0.6302, 0.7239], ["O", 0.1827, 0.5561, 0.421], ["O", 0.984, 0.5555, 0.2444], ["O", 0.6161, 0.1465, 0.4134], ["Hf", 0.4455, 0.1027, 0.4605], ["Hf", 0.11, 0.1422, 0.474], ["Ga", 0.9979, 0.1595, 0.2149], ["Hf", 0.8647, 0.3533, 0.5626], ["O", 0.2369, 0.7996, 0.503], ["O", 0.1315, 0.1189, 0.6499], ["O", 0.4171, 0.1013, 0.8953], ["Hf", 0.8664, 0.4238, 0.2912], ["O", 0.2137, 0.2387, 0.3527], ["O", 0.0531, 0.8122, 0.2257], ["O", 0.048, 0.884, 0.9791], ["Hf", 0.6257, 0.8878, 0.0337], ["Ga", 0.9434, 0.709, 0.2898], ["O", 0.4045, 0.0804, 0.274], ["O", 0.5922, 0.678, 0.3449], ["Ga", 0.7028, 0.8113, 0.3348], ["O", 0.8382, 0.3315, 0.1416], ["Hf", 0.7804, 0.6445, 0.9352], ["O", 0.5038, 0.9985, 0.6078], ["Hf", 0.5057, 0.1595, 0.0532], ["O", 0.1935, 0.9967, 0.8311], ["O", 0.3243, 0.854, 0.7048], ["Hf", 0.2539, 0.1473, 0.207], ["O", 0.7661, 0.734, 0.485], ["O", 0.4752, 0.918, 0.4019], ["O", 0.0023, 0.3042, 0.2901], ["O", 0.6173, 0.2331, 0.1819], ["O", 0.125, 0.2155, 0.0978], ["O", 0.6509, 0.0984, 0.7821], ["Hf", 0.133, 0.2842, 0.7159], ["O", 0.1441, 0.4318, 0.8064], ["O", 0.3699, 0.2557, 0.1257], ["O", 0.4623, 0.2206, 0.6024], ["O", 0.287, 0.4242, 0.9786], ["O", 0.2209, 0.0154, 0.0675], ["Hf", 0.676, 0.4511, 0.7461], ["Hf", 0.261, 0.6228, 0.5526], ["Hf", 0.7857, 0.1019, 0.4332], ["O", 0.4866, 0.496, 0.1666], ["Hf", 0.1369, 0.8766, 0.3738], ["O", 0.43, 0.663, 0.5269], ["O", 0.3131, 0.2849, 0.772], ["O", 0.8184, 0.2453, 0.9361], ["O", 0.7719, 0.5419, 0.0758], ["Hf", 0.6207, 0.6305, 0.5133], ["O", 0.4025, 0.6264, 0.8453], ["Hf", 0.1711, 0.9496, 0.6589], ["Hf", 0.0731, 0.0681, 0.9614], ["Hf", 0.9296, 0.8485, 0.8465], ["O", 0.4551, 0.9677, 0.0693], ["O", 0.094, 0.219, 0.8781], ["O", 0.6649, 0.0576, 0.0309], ["O", 0.749, 0.5096, 0.5997], ["Hf", 0.4242, 0.8439, 0.5494], ["Ga", 0.3281, 0.9768, 0.9366], ["O", 0.5549, 0.2719, 0.9379], ["Hf", 0.4845, 0.2187, 0.7827], ["Hf", 0.8848, 0.8577, 0.5522], ["O", 0.7262, 0.294, 0.6797], ["Ga", 0.8596, 0.4018, 0.9974], ["O", 0.2099, 0.4411, 0.21], ["O", 0.7997, 0.9306, 0.3946], ["O", 0.5806, 0.785, 0.6157], ["Hf", 0.173, 0.8222, 0.0917], ["O", 0.9987, 0.7652, 0.4326], ["O", 0.1268, 0.3161, 0.5383], ["O", 0.3016, 0.818, 0.952], ["Hf", 0.6443, 0.9376, 0.7041], ["Ga", 0.2854, 0.7396, 0.8139], ["O", 0.6936, 0.468, 0.2861], ["O", 0.5599, 0.8645, 0.8585], ["Ga", 0.353, 0.4197, 0.1269], ["O", 0.1706, 0.6563, 0.0676], ["O", 0.7985, 0.8378, 0.7146], ["O", 0.4342, 0.2854, 0.3962], ["O", 0.8045, 0.4698, 0.8639], ["Hf", 0.6285, 0.5953, 0.1851], ["Ga", 0.4384, 0.3695, 0.5441], ["Hf", 0.778, 0.1704, 0.102], ["Ga", 0.5345, 0.7059, 0.8736], ["Ga", 0.1423, 0.3418, 0.9708], ["Hf", 0.1289, 0.4001, 0.3784], ["O", 0.9322, 0.186, 0.4941], ["O", 0.5584, 0.4566, 0.4805], ["O", 0.7928, 0.7172, 0.2337], ["O", 0.9359, 0.6802, 0.8777], ["Ga", 0.4378, 0.9221, 0.2398], ["O", 0.5034, 0.4084, 0.7555], ["O", 0.2712, 0.0294, 0.4959], ["Hf", 0.8213, 0.1669, 0.7798], ["O", 0.2795, 0.8602, 0.2431], ["O", 0.0437, 0.9691, 0.5017], ["O", 0.0281, 0.8504, 0.6903], ["O", 0.7677, 0.3102, 0.4155], ["O", 0.9382, 0.0871, 0.0788], ["Ga", 0.1009, 0.5338, 0.1284], ["O", 0.9545, 0.4523, 0.4492], ["O", 0.655, 0.6241, 0.8045], ["O", 0.9279, 0.0372, 0.8399], ["O", 0.7856, 0.0213, 0.6009], ["Hf", 0.3182, 0.4681, 0.7966], ["O", 0.5979, 0.6993, 0.0294], ["O", 0.0208, 0.4372, 0.0234], ["Hf", 0.5993, 0.3198, 0.3415], ["O", 0.603, 0.8717, 0.2113], ["O", 0.3213, 0.4609, 0.6091], ["O", 0.1042, 0.0561, 0.297], ["O", 0.8378, 0.1281, 0.2658], ["O", 0.7811, 0.8305, 0.9611], ["O", 0.9457, 0.2832, 0.7056]]}, "run_times": ["r²SCAN and HSE06 on the channel's crystal in our DFT code (4 atoms): 11 s on 16 vCPUs (Intel Xeon).", "melt, quench and vibrations of the glass with PET-MAD, 6 runs (114 atoms): 1,248 to 3,515 s each on 4 vCPUs (AMD EPYC, Intel Xeon).", "r²SCAN relaxation of the glass in our DFT code, 6 runs (114 atoms): 141 to 385 s each on 16 vCPUs (AMD EPYC).", "levels of the glass in our DFT code, once with HSE06 and twice with dielectric-dependent PBE0, 6 runs (114 atoms): 635 to 1,113 s each on 16 vCPUs (AMD EPYC, Intel Xeon).", "melt and quench of the insulator on the channel with PET-MAD, 10 runs (291 atoms): 1,010 to 2,972 s each on 16 vCPUs (AMD EPYC, Intel Xeon).", "r²SCAN relaxation of the stack in our DFT code, 10 runs (381 atoms): 409 to 801 s each on 16 vCPUs (AMD EPYC, Intel Xeon)."]}